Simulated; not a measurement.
{"formula": "Ti3AlN", "space_group": "Cmcm", "property": "electric field gradients and quadrupole couplings", "method": {"name": "r²SCAN", "program": "dft", "known_error": "In our tests on 74 crystals, 83 quadrupole couplings of various elements lay typically 10% from the measured ones, and within 25% four times in five, though small ones can be far off."}, "notes": ["The gradients are for atoms at rest. Vzz is the tensor's principal value of largest size. A coupling is the size of eQVzz/h, for the isotope's tabulated quadrupole moment Q (Stone, IAEA, INDC(NDS)-0833, 2021). A site's number counts its element's sites in the structure's order."], "caution": "Some of these results are doubtful; see the notes after them.", "structure": {"cell": {"a": 3.057, "b": 10.737, "c": 8.417}, "sites": [["Ti", "4c", 0, 0.036, 0.25], ["Ti", "8f", 0, 0.3749, 0.0353], ["Al", "4c", 0, 0.7482, 0.25], ["N", "4a", 0, 0, 0]], "relaxed_in": "r²SCAN", "starting_structure": "a calculated one from the Alexandria database"}, "values": {"sites": {"Ti1": {"Vzz_1e21_V_per_m2": 6.35, "asymmetry": 0.06, "isotope": "49Ti", "quadrupole_coupling_size_MHz": 38.0, "highest_NQR_line_MHz": 8.13}, "Ti2": {"Vzz_1e21_V_per_m2": 4.38, "asymmetry": 0.26, "isotope": "49Ti", "quadrupole_coupling_size_MHz": 26.2, "highest_NQR_line_MHz": 5.57}, "Al": {"Vzz_1e21_V_per_m2": 2.87, "asymmetry": 0.54, "Vzz_axis": "along a (towards a neighbouring Al)", "isotope": "27Al", "quadrupole_coupling_size_MHz": 10.2, "highest_NQR_line_MHz": 2.91}, "N": {"Vzz_1e21_V_per_m2": 0.76, "asymmetry": 0.43, "isotope": "14N", "quadrupole_coupling_size_MHz": 0.376, "highest_NQR_line_MHz": 0.323}}}, "ground_state": {"method": "r²SCAN", "program": "dft", "energy_above_hull_meV_per_atom": 0, "magnetic_order": "none"}, "notes_on_the_results": {"notes": ["By Löwdin's projections, Al's p orbital along the axis of Vzz holds 0.77 electrons, and the two across it 0.98 each on average. These counts move charge from anions to cations, so they compare only between sites with like neighbours, and to about 0.03 electron. In our tests such counts followed large changes of a gradient, but not always those of about 10%.", "At Ti1, Ti2 and N, a coarser mesh of k-points may change the gradient by up to a quarter, or by 0.04 × 10²¹ V/m² where it is small."]}, "run_times": {"this_property": ["r²SCAN single point with electric field gradients, 2 runs (10 atoms): 9 s (1,500 k-points) and 15 s (3,024 k-points) on 16 vCPUs (AMD EPYC).", "r²SCAN single point (10 atoms, 648 k-points): 25 s on 4 vCPUs (AMD EPYC).", "Together these used 8.1 vCPU-minutes."]}}